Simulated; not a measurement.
{"formula": "Y2MnGa8", "space_group": "P4/mmm", "property": "orbital make-up of the electronic states", "method": {"name": "r²SCAN, with Löwdin's projections of the states", "program": "our DFT code", "known_error": "In our tests on 61 crystals, our DFT code and VASP agreed within 0.05 eV on a centre and 1 point on a share nine times in ten, but another choice of orbitals often changes a share by 10 to 60% of itself, and typically moves a centre by 0.1 eV, or by 0.3 for an early metal's d and 0.7 for a metal's p."}, "notes": ["Our DFT code projects the states on free atoms' orbitals, made orthogonal by Löwdin's method, and our own script averages over energy, so counts and shares are approximate.", "A shell's centre is the mean energy of the middle 80% of its filled states, over all its element's atoms, and its marks are the means around their 10% and 90% points. Its count includes its share of the bonds, so a formally empty shell has one too.", "Energies are from the Fermi level, and states are counted down to −12 eV, or −17 for Y 4d, Ga 4s and Ga 4p. A shell may have gaps between its marks, so its centre is a mean and needn't be a level. Weight in a distant band can pull a mark far out, and the centre too.", "Densities of states are of both spins, and are converged to about 5%, except beside narrow peaks and in dips. Those at the Fermi level are averaged over about 0.1 eV, so beside a steep edge they take in its tail.", "The rest of the states lies in shells that aren't named, such as most elements' outer s, or in no orbital, as between the atoms. Most metals' empty p shells aren't projected on, so their neighbours' counts and shares take in part of that weight.", "The d shell of Y is wide enough to take in part of the neighbours' states, so its weight in the filled states and at the Fermi level can be too high.", "The remaining notes are on the crystal's structure and ground state.", "r²SCAN can give a metal moments that are too large, or that the real one lacks, and can choose the wrong order."], "values": {"filled_shells": {"Y 4d": {"electrons_per_atom": 2.4, "centre_eV": -2.72, "lower_mark_eV": -6.7, "upper_mark_eV": -0.5}, "Mn 3d": {"electrons_per_atom": 5.8, "centre_eV": -2.37, "lower_mark_eV": -4.1, "upper_mark_eV": -0.6}, "Ga 4s": {"electrons_per_atom": 1.1, "centre_eV": -6.22, "lower_mark_eV": -9.2, "upper_mark_eV": -2.4}, "Ga 4p": {"electrons_per_atom": 2.0, "centre_eV": -3.28, "lower_mark_eV": -7.9, "upper_mark_eV": -0.8}}, "states_at_the_fermi_level_per_eV_per_atom": 0.32, "mean_states_per_eV_per_atom_in_ranges_from_the_fermi_level": {"−1.5 to 0 eV": 0.46, "−0.3 to 0 eV": 0.39, "0 to 0.3 eV": 0.28, "0 to 1.5 eV": 0.4}, "shares_at_the_fermi_level_percent": {"Ga 4p": 46, "Y 4d": 21, "Mn 3d": 17, "Ga 4s": 13, "the rest": 3}, "states_at_the_fermi_level_per_eV_per_atom_of_its_element": {"Y 4d": 0.37, "Mn 3d": 0.61, "Ga 4s": 0.055, "Ga 4p": 0.2}}, "structure": {"cell": {"a": 4.277, "c": 11.111}, "sites": [["Y", "2g", 0, 0, 0.3092], ["Mn", "1a", 0, 0, 0], ["Ga", "2e", 0, 0.5, 0.5], ["Ga", "2h", 0.5, 0.5, 0.3062], ["Ga", "4i", 0, 0.5, 0.1198]], "relaxed_in": "r²SCAN", "starting_structure": "a calculated one, made by putting other elements into a structure from the Materials Project or the Crystallography Open Database and relaxing it with the learned potential PET-OMat"}, "ground_state": {"method": "r²SCAN", "program": "our DFT code", "energy_above_hull_meV_per_atom": 47, "magnetic_order": "antiferromagnetic"}, "notes_on_the_results": {"notes": ["Within 1.5 eV of the Fermi level the density of states, per eV and atom and averaged over about 0.1 eV, is highest (0.61) at −1.20 eV. Within 1.5 eV of the Fermi level it is lowest (0.26) at +0.15 eV."]}, "run_times": {"this_property": ["Our DFT code, r²SCAN single point with density of states (22 atoms, 6×6×6 k-mesh, 11×11×11 k-mesh for the density of states, spin-polarised): 2.1 min on 16 vCPUs (AMD EPYC)."]}}